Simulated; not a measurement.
{"formula": "Ca3Co2O7", "space_group": "Cmc2_1", "property": "Bader charges", "method": {"name": "r²SCAN+U (U = 2.3 eV on Co), with Bader's analysis of the density", "program": "our DFT code", "known_error": "In our tests on over 100 crystals, our DFT code's and VASP's mean charges of an element differed by 0.01 e in the median, and by about 0.3 e at most, in perchlorates, where our DFT code's match a calculation with all the electrons."}, "notes": ["Sites are numbered by element in the order of the structure's list, and are given only where an element's atoms differ by 0.05 e or more.", "A Bader charge is not an oxidation state: in a salt it's usually smaller, and in an alloy it also counts how the atoms share the space.", "Our own script averages the atoms' charges, and gives any maximum of the density on a bond between two like atoms of a non-metal or metalloid to those atoms.", "The remaining notes are on the crystal's structure and ground state.", "In our tests on oxides, the gap in r²SCAN with a U missed measured ones by 0.5 eV on average, and was about as often too wide as too narrow.", "r²SCAN+U can choose the wrong magnetic order, or give one to a crystal that really has none."], "values": {"mean_charges_e": {"Ca": 1.59, "Co": 1.67, "O": -1.16}, "charges_of_unlike_sites_e": {"O1": -1.13, "O2": -1.12, "O3": -1.11, "O4": -1.26}, "mean_basin_volumes_Å3": {"Ca": 11.2, "Co": 6.7, "O": 11.9}}, "structure": {"cell": {"a": 19.208, "b": 5.178, "c": 5.248}, "sites": [["Ca", "4a", 0, 0.2445, 0], ["Ca", "8b", 0.186, 0.2469, 0.0775], ["Co", "8b", 0.0972, 0.2497, 0.5409], ["O", "4a", 0, 0.314, 0.5539], ["O", "8b", 0.0847, 0.0418, 0.2435], ["O", "8b", 0.1088, 0.4602, 0.8371], ["O", "8b", 0.1946, 0.2105, 0.5423]], "relaxed_in": "r²SCAN+U (U = 2.3 eV on Co)", "starting_structure": "a calculated one from the Materials Project"}, "ground_state": {"method": "r²SCAN+U", "program": "our DFT code", "energy_above_hull_meV_per_atom": 83, "magnetic_order": "antiferromagnetic"}, "run_times": {"this_property": ["Our DFT code, r²SCAN+U single point with Bader charges (24 atoms, 189 k-points, spin-polarised): 4.5 min on 16 vCPUs (AMD EPYC)."]}}